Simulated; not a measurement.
{"formula": "Nb4Co4Si7", "space_group": "I4/mmm", "property": "phonon spectrum", "method": {"name": "harmonic phonons by finite displacements in r²SCAN", "program": "The DFT code for the forces and phonopy 4.13 for the interpolation, with our own scripts for the force constants and sums", "known_error": "In our tests on crystals that r²SCAN makes metals without moments, the entropy at 298 K was typically 2% from the measured one and at worst 13% too low (13 crystals), the highest optical frequency at Γ, without any longitudinal shift, typically 4% and at worst 14% (14), and the zone's boundary wasn't tested."}, "notes": ["The force constants are from frozen waves at 4 distinct wavevectors, on a superlattice that is at least 9 Å across. One 10.5 Å across wasn't run, since it might have passed our limits on one calculation's memory, time or number of runs.", "The electrons are smeared by 0.15 eV, which weakens any anomaly that comes from the Fermi surface.", "On a superlattice under 10 Å across the displacements may be off by 5% or more, since it has few of the long waves on which they rest.", "The sums over the modes are given whether or not the crystal survives to each temperature, and leave out anharmonicity, thermal expansion and the electrons' part.", "The k-points can move a metal's low modes far: in our tests a denser mesh raised one by half in one metal, and made a large imaginary one real in another.", "An instability that the Fermi surface causes between the calculated wavevectors could be missed, as could a weak one to a uniform strain.", "The Debye temperature is that of a Debye spectrum with the same mean frequency, and can lie far from the usual one, which rests on the sound waves.", "The dispersion's lines are in the reciprocal axes of the conventional cell, and run from Γ up to the wave that doubles the primitive cell. A point with * is interpolated, which is least sure for the lowest branches, and can make a real mode imaginary. On a superlattice under 10 Å across, a low mode with * can be off by half or more, as one was in our test of HfVGe.", "Wavevectors q are in the reciprocal axes of the conventional cell. After ≡ comes the shortest equivalent one."], "structure": {"cell": {"a": 12.49, "c": 4.948}, "sites": [["Nb", "8h", 0.3659, 0.3659, 0], ["Nb", "8i", 0.1916, 0, 0], ["Co", "16k", 0.1487, 0.6487, 0.25], ["Si", "4e", 0, 0, 0.2508], ["Si", "8h", 0.2092, 0.2092, 0], ["Si", "8i", 0.4054, 0, 0], ["Si", "8j", 0.2007, 0.5, 0]], "relaxed_in": "r²SCAN", "starting_structure": "a calculated one from the Materials Project"}, "values": {"has_imaginary_modes": false, "highest_frequency_cm-1": 470, "optical_frequencies_at_gamma_cm-1": [133, 134, 136, 136, 137, 150, 151, 151, 156, 156, 157, 162, 167, 167, 170, 174, 177, 178, 178, 179, 182, 182, 185, 185, 189, 194, 196, 196, 196, 200, 200, 201, 203, 203, 207, 208, 216, 216, 231, 232, 241, 244, 244, 254, 267, 267, 293, 293, 294, 303, 303, 309, 312, 322, 325, 325, 333, 333, 334, 334, 338, 348, 352, 352, 358, 360, 364, 364, 365, 365, 371, 374, 385, 385, 401, 401, 428, 428, 431, 432, 442, 460, 462, 462, 462, 463, 470], "frequencies_at_zone_boundary_cm-1": {"q = (1/2, 1/2, 0)": [73, 79, 84, 87, 131, 138, 143, 147, 149, 149, 152, 155, 157, 158, 164, 165, 166, 166, 169, 177, 178, 181, 181, 183, 183, 184, 184, 186, 191, 194, 195, 196, 196, 196, 199, 205, 206, 206, 206, 207, 211, 227, 231, 243, 245, 248, 261, 261, 267, 286, 300, 300, 303, 308, 309, 312, 322, 326, 328, 330, 332, 332, 336, 338, 348, 352, 353, 357, 359, 360, 361, 364, 365, 374, 378, 384, 388, 395, 403, 425, 428, 431, 432, 445, 458, 461, 461, 464, 464, 470], "q = (0, 0, 1) ≡ (1, 0, 0)": [101, 101, 102, 112, 112, 112, 113, 125, 140, 158, 163, 163, 169, 169, 170, 170, 170, 171, 173, 177, 180, 180, 180, 180, 182, 184, 185, 185, 190, 193, 194, 194, 196, 198, 198, 205, 205, 206, 207, 210, 222, 222, 227, 228, 247, 247, 248, 253, 269, 289, 297, 297, 302, 302, 317, 321, 324, 326, 326, 326, 326, 331, 332, 332, 334, 358, 358, 359, 362, 362, 362, 362, 365, 377, 379, 386, 386, 396, 396, 424, 424, 432, 436, 446, 459, 459, 461, 462, 469, 469], "q = (1/2, 0, 1/2)": [128, 132, 133, 140, 150, 156, 157, 158, 159, 161, 161, 161, 162, 163, 167, 169, 174, 174, 177, 178, 178, 181, 182, 182, 184, 186, 189, 189, 190, 190, 194, 197, 199, 205, 205, 208, 209, 212, 212, 214, 234, 235, 248, 256, 258, 264, 269, 271, 277, 279, 287, 287, 298, 302, 306, 309, 313, 318, 326, 330, 332, 334, 347, 348, 349, 350, 360, 360, 362, 363, 365, 368, 371, 372, 372, 374, 375, 386, 391, 391, 419, 419, 424, 427, 448, 453, 453, 457, 460, 462]}, "dispersion_cm-1": {"(ζ, 0, 0)": {"ζ = 0": [0, 0, 0, 133, 134, 136, 136, 137, 150, 151, 151, 156, 156, 157, 162, 167, 167, 169, 174, 177, 178, 178, 179, 182, 182, 185, 185, 189, 194, 196, 196, 197, 200, 200, 201, 203, 203, 207, 208, 216, 216, 231, 232, 241, 244, 244, 254, 267, 267, 293, 293, 294, 303, 303, 309, 312, 322, 325, 325, 333, 333, 334, 334, 338, 348, 352, 352, 358, 360, 364, 364, 365, 365, 371, 374, 385, 385, 401, 401, 428, 428, 431, 432, 442, 460, 462, 462, 462, 463, 470], "ζ = 1/2*": [56, 58, 101, 113, 121, 122, 125, 141, 147, 151, 156, 161, 162, 162, 163, 167, 170, 174, 174, 178, 178, 179, 180, 182, 183, 186, 186, 191, 191, 192, 193, 194, 197, 200, 200, 203, 204, 205, 206, 207, 212, 230, 230, 243, 245, 246, 252, 262, 268, 289, 295, 301, 303, 303, 311, 315, 322, 326, 327, 331, 331, 332, 335, 336, 343, 354, 355, 358, 359, 362, 363, 363, 369, 371, 376, 386, 386, 399, 400, 426, 426, 431, 434, 444, 459, 461, 461, 462, 466, 469], "ζ = 1": [101, 101, 102, 112, 112, 112, 113, 125, 140, 158, 163, 163, 169, 169, 170, 170, 170, 171, 173, 177, 180, 180, 180, 180, 182, 184, 185, 185, 190, 193, 194, 194, 196, 198, 198, 205, 205, 206, 207, 210, 222, 222, 227, 228, 247, 247, 248, 253, 269, 289, 297, 297, 302, 302, 317, 321, 324, 326, 326, 326, 326, 331, 332, 332, 334, 358, 358, 359, 362, 362, 362, 362, 365, 377, 379, 386, 386, 396, 396, 424, 424, 432, 436, 446, 459, 459, 461, 462, 469, 469]}, "(ζ, ζ, 0)": {"ζ = 0": [0, 0, 0, 133, 134, 136, 136, 137, 150, 151, 151, 156, 156, 157, 162, 167, 167, 169, 174, 177, 178, 178, 179, 182, 182, 185, 185, 189, 194, 196, 196, 197, 200, 200, 201, 203, 203, 207, 208, 216, 216, 231, 232, 241, 244, 244, 254, 267, 267, 293, 293, 294, 303, 303, 309, 312, 322, 325, 325, 333, 333, 334, 334, 338, 348, 352, 352, 358, 360, 364, 364, 365, 365, 371, 374, 385, 385, 401, 401, 428, 428, 431, 432, 442, 460, 462, 462, 462, 463, 470], "ζ = 1/4*": [40, 42, 73, 112, 116, 138, 140, 145, 148, 153, 157, 157, 158, 160, 162, 165, 166, 174, 175, 178, 178, 178, 181, 182, 183, 184, 186, 187, 188, 193, 195, 196, 198, 199, 201, 204, 204, 206, 206, 209, 214, 231, 231, 242, 244, 245, 257, 264, 267, 288, 296, 299, 302, 306, 309, 312, 322, 326, 326, 332, 332, 333, 336, 337, 348, 353, 354, 355, 360, 363, 363, 364, 365, 374, 374, 385, 387, 399, 402, 427, 428, 431, 432, 443, 460, 460, 461, 463, 464, 470], "ζ = 1/2": [73, 79, 84, 87, 131, 138, 143, 147, 149, 149, 152, 155, 157, 158, 164, 165, 166, 166, 169, 177, 178, 181, 181, 183, 183, 184, 184, 186, 191, 194, 195, 196, 196, 196, 199, 205, 206, 206, 206, 207, 211, 227, 231, 243, 245, 248, 261, 261, 267, 286, 300, 300, 303, 308, 309, 312, 322, 326, 328, 330, 332, 332, 336, 338, 348, 352, 353, 357, 359, 360, 361, 364, 365, 374, 378, 384, 388, 395, 403, 425, 428, 431, 432, 445, 458, 461, 461, 464, 464, 470]}, "(0, 0, ζ)": {"ζ = 0": [0, 0, 0, 133, 134, 136, 136, 137, 150, 151, 151, 156, 156, 157, 162, 167, 167, 169, 174, 177, 178, 178, 179, 182, 182, 185, 185, 189, 194, 196, 196, 197, 200, 200, 201, 203, 203, 207, 208, 216, 216, 231, 232, 241, 244, 244, 254, 267, 267, 293, 293, 294, 303, 303, 309, 312, 322, 325, 325, 333, 333, 334, 334, 338, 348, 352, 352, 358, 360, 364, 364, 365, 365, 371, 374, 385, 385, 401, 401, 428, 428, 431, 432, 442, 460, 462, 462, 462, 463, 470], "ζ = 1/2*": [123, 123, 143, 148, 148, 150, 154, 156, 156, 160, 163, 166, 166, 167, 168, 172, 174, 174, 176, 176, 176, 181, 183, 183, 183, 185, 189, 191, 192, 192, 192, 198, 198, 200, 202, 207, 208, 214, 214, 217, 234, 234, 243, 259, 259, 264, 269, 273, 279, 279, 285, 285, 302, 302, 303, 309, 309, 321, 323, 331, 332, 332, 348, 348, 349, 349, 360, 361, 361, 364, 364, 370, 370, 372, 372, 373, 375, 385, 391, 391, 419, 419, 423, 429, 447, 453, 453, 457, 461, 463], "ζ = 1": [101, 101, 102, 112, 112, 112, 113, 125, 140, 158, 163, 163, 169, 169, 170, 170, 170, 171, 173, 177, 180, 180, 180, 180, 182, 184, 185, 185, 190, 193, 194, 194, 196, 198, 198, 205, 205, 206, 207, 210, 222, 222, 227, 228, 247, 247, 248, 253, 269, 289, 297, 297, 302, 302, 317, 321, 324, 326, 326, 326, 326, 331, 332, 332, 334, 358, 358, 359, 362, 362, 362, 362, 365, 377, 379, 386, 386, 396, 396, 424, 424, 432, 436, 446, 459, 459, 461, 462, 469, 469]}}, "density_of_states": {"bin_width_cm-1": 25, "percent_of_modes": [0, 0, 0, 1, 2, 5, 13, 17, 8, 4, 4, 5, 6, 8, 11, 4, 2, 4, 6]}, "mean_frequency_cm-1": 270, "mean_frequency_by_element_cm-1": {"Nb": 189, "Co": 239, "Si": 333}, "debye_temperature_of_the_mean_frequency_K": 517, "widest_gap_cm-1": 0, "zero_point_energy_meV_per_atom": 50.1, "vibrational_free_energy_meV_per_atom": {"50 K": 50, "100 K": 49, "200 K": 39, "298 K": 20, "600 K": -77, "1000 K": -263}, "vibrational_entropy_J_per_K_mol_atoms": {"50 K": 0.7, "100 K": 4.5, "200 K": 14.2, "298 K": 22.2, "600 K": 38.3, "1000 K": 50.7}, "isochoric_heat_capacity_J_per_K_mol_atoms": {"50 K": 2.3, "100 K": 9.5, "200 K": 18.2, "298 K": 21.4, "600 K": 24.0, "1000 K": 24.6}, "isochoric_specific_heat_at_298_K_J_per_g_K": 0.4, "mean_on_site_force_constant_N_per_m": {"Nb": 214, "Co": 224, "Si": 197}, "rms_displacement_along_one_axis_at_298_K_Å": {"Nb": 0.055, "Co": 0.059, "Si": 0.063}, "rms_displacement_along_one_axis_at_0_K_Å": {"Nb": 0.032, "Co": 0.037, "Si": 0.045}, "rms_displacement_by_axis_at_298_K_Å": {"Nb": {"c": 0.056, "perpendicular to c": 0.054}, "Co": {"c": 0.051, "perpendicular to c": 0.062}, "Si": {"c": 0.07, "perpendicular to c": 0.06}}}, "ground_state": {"method": "r²SCAN", "program": "dft", "energy_above_hull_meV_per_atom": 0, "magnetic_order": "none"}, "notes_on_the_results": {"notes": ["The zone's boundary is listed only where a wave doubles the cell. The softest mode there has 62% of its kinetic energy on Nb, 20% on Co and 18% on Si, and moves the atoms mostly along c.", "The spectrum has no gap wider than 6 cm⁻¹."]}, "run_times": {"this_property": ["r²SCAN single point, 66 runs: from 1.7 min (30 atoms, 256 k-points) to 11 min (60 atoms, 128 k-points) on 16 vCPUs, summing to 5.0 h.", "phonopy, phonon spectrum and thermal properties from given force constants (30 atoms): 2 s on 4 vCPUs (AMD EPYC).", "phonopy, phonon density of states from given force constants (30 atoms): 1 s on 4 vCPUs (AMD EPYC).", "phonopy, phonon dispersion from given force constants (30 atoms): 1 s on 4 vCPUs (AMD EPYC).", "Together these used 79 vCPU-hours."]}}